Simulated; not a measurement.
{"formula": "NiMnTeO6", "space_group": "P4_2nm", "property": "Bader charges", "method": {"name": "r²SCAN+U (U = 2.4 eV on Ni and 1.7 eV on Mn), with Bader's analysis of the density", "program": "our DFT code", "known_error": "In our tests on over 100 crystals, our DFT code's and VASP's mean charges of an element differed by 0.01 e in the median, and by about 0.3 e at most, in perchlorates, where our DFT code's match a calculation with all the electrons."}, "notes": ["A Bader charge is not an oxidation state: in a salt it's usually smaller, and in an alloy it also counts how the atoms share the space.", "Our own script averages the atoms' charges, and gives any maximum of the density on a bond between two like atoms of a non-metal or metalloid to those atoms.", "The values leave out spin–orbit coupling.", "The remaining notes are on the crystal's structure and ground state.", "In our tests on oxides, the gap in r²SCAN with a U missed measured ones by 0.5 eV on average, and was about as often too wide as too narrow.", "r²SCAN+U can choose the wrong magnetic order, or give one to a crystal that really has none."], "values": {"mean_charges_e": {"Ni": 1.42, "Mn": 2.06, "Te": 3.44, "O": -1.15}, "mean_basin_volumes_Å3": {"Ni": 8.2, "Mn": 6.8, "Te": 8.6, "O": 11.5}}, "structure": {"cell": {"a": 4.544, "c": 8.961}, "sites": [["Ni", "2a", 0, 0, 0], ["Mn", "2a", 0, 0, 0.3309], ["Te", "2a", 0, 0, 0.6673], ["O", "4c", 0.1871, 0.1871, 0.4976], ["O", "4c", 0.1989, 0.1989, 0.1727], ["O", "4c", 0.201, 0.201, 0.8269]], "relaxed_in": "r²SCAN+U (U = 2.4 eV on Ni and 1.7 eV on Mn)", "starting_structure": "a calculated one from the Alexandria database"}, "ground_state": {"method": "r²SCAN+U", "program": "our DFT code", "energy_above_hull_meV_per_atom": 0, "magnetic_order": "ferromagnetic"}, "run_times": {"this_property": ["Our DFT code, r²SCAN+U single point with Bader charges (18 atoms, 256 k-points, spin-polarised): 47 s on 16 vCPUs (AMD EPYC)."]}}